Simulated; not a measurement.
{"formula": "Rb4ThO4", "space_group": "C2/m", "property": "phonon spectrum", "method": {"name": "harmonic phonons by finite displacements in r²SCAN", "program": "The DFT code for the forces and phonopy 4.13 for the interpolation, with our own scripts for the force constants and sums", "known_error": "In our tests of r²SCAN on insulators without moments, the highest optical frequency at Γ, without any longitudinal shift, was typically 1.3% from the measured one (91 crystals) and the entropy at 298 K 1.2% (62), with nine in ten within about 6 and 4%, but one soft polar mode was 30% too low."}, "notes": ["The force constants are from frozen waves at 6 distinct wavevectors, on a superlattice that is at least 7 Å across.", "The LO–TO splitting is from Born charges and ε∞ found by perturbation theory with r²SCAN.", "On a superlattice under 10 Å across the displacements may be off by 5% or more, since it has few of the long waves on which they rest.", "The sums over the modes are given whether or not the crystal survives to each temperature, and leave out anharmonicity and thermal expansion.", "An instability between the calculated wavevectors could be missed, as could a weak one to a uniform strain.", "The Debye temperature is that of a Debye spectrum with the same mean frequency, and can lie far from the usual one, which rests on the sound waves.", "The dispersion's lines are in the reciprocal axes of the conventional cell, and run from Γ up to the wave that doubles the primitive cell. A point with * is interpolated, which is least sure for the lowest branches, and can make a real mode imaginary. At ζ = 0 the longitudinal modes have their shift for that direction. On a superlattice under 10 Å across, a low mode with * can be off by half or more, as one was in our test of HfVGe.", "Wavevectors q are in the reciprocal axes of the conventional cell.", "The vibrations are calculated without spin–orbit coupling, which can shift them with such heavy atoms.", "The remaining notes are on the crystal's structure and ground state.", "The gap in r²SCAN is typically 20 to 30% too narrow, by our tests.", "With spin–orbit coupling a gap in r²SCAN is usually too narrow, so it needn't be nearer the real one than the gap without."], "values": {"has_imaginary_modes": false, "highest_frequency_cm-1": 514, "optical_frequencies_at_gamma_cm-1": [66, 67, 67, 72, 80, 80, 83, 95, 112, 114, 130, 146, 194, 226, 247, 254, 256, 279, 282, 302, 310, 333, 365, 498], "frequencies_at_zone_boundary_cm-1": {"q = (0, 0, 1/2)": [18, 20, 40, 44, 61, 69, 72, 79, 87, 92, 96, 103, 124, 133, 148, 195, 228, 247, 253, 256, 273, 283, 299, 320, 368, 469, 502], "q = (1, 0, 1/2)": [22, 29, 53, 54, 60, 60, 77, 77, 84, 86, 92, 110, 123, 128, 148, 197, 227, 247, 248, 251, 256, 305, 311, 339, 362, 410, 499], "q = (1, 0, 0)": [36, 41, 44, 57, 59, 72, 72, 72, 78, 87, 102, 102, 117, 132, 147, 197, 228, 242, 247, 251, 256, 294, 311, 373, 377, 421, 500], "q = (1/2, 1/2, 0)": [54, 66, 68, 69, 79, 84, 95, 99, 102, 105, 106, 118, 119, 133, 179, 202, 241, 243, 248, 268, 274, 282, 300, 317, 332, 352, 511], "q = (1/2, 1/2, 1/2)": [59, 67, 68, 70, 72, 89, 95, 96, 101, 104, 110, 116, 118, 134, 180, 203, 240, 243, 249, 268, 273, 291, 300, 317, 328, 349, 511]}, "dispersion_cm-1": {"(ζ, 0, 0)": {"ζ = 0": [0, 0, 0, 66, 67, 70, 72, 80, 80, 83, 95, 112, 114, 130, 157, 194, 226, 247, 254, 256, 281, 302, 302, 318, 365, 452, 498], "ζ = 1/2*": [24, 24, 34, 56, 63, 71, 72, 77, 79, 85, 99, 107, 119, 130, 152, 196, 226, 248, 253, 255, 261, 302, 307, 340, 370, 439, 502], "ζ = 1": [36, 41, 44, 57, 59, 72, 72, 72, 78, 87, 102, 102, 117, 132, 147, 197, 228, 242, 247, 251, 256, 294, 311, 373, 377, 421, 500]}, "(0, ζ, 0)": {"ζ = 0": [0, 0, 0, 66, 67, 67, 72, 80, 80, 83, 95, 112, 114, 129, 146, 226, 247, 248, 256, 279, 282, 302, 310, 333, 365, 424, 498], "ζ = 1/2*": [56, 68, 68, 72, 74, 82, 97, 100, 101, 105, 111, 112, 120, 135, 179, 204, 238, 243, 252, 266, 275, 279, 306, 317, 329, 353, 510], "ζ = 1": [36, 41, 44, 57, 59, 72, 72, 72, 78, 87, 102, 102, 117, 132, 147, 197, 228, 242, 247, 251, 256, 294, 311, 373, 377, 421, 500]}, "(0, 0, ζ)": {"ζ = 0": [0, 0, 0, 66, 67, 68, 72, 80, 83, 84, 95, 112, 114, 131, 153, 194, 226, 247, 254, 256, 281, 294, 302, 311, 365, 468, 498], "ζ = 1/4*": [11, 14, 27, 53, 64, 72, 72, 79, 85, 85, 98, 108, 118, 132, 150, 194, 227, 247, 253, 256, 278, 285, 300, 316, 366, 468, 500], "ζ = 1/2": [18, 20, 40, 44, 61, 69, 72, 79, 87, 92, 96, 103, 124, 133, 148, 195, 228, 247, 253, 256, 273, 283, 299, 320, 368, 469, 502]}}, "density_of_states": {"bin_width_cm-1": 40, "percent_of_modes": [3, 20, 24, 8, 2, 7, 14, 9, 6, 3, 1, 0, 4]}, "mean_frequency_cm-1": 185, "mean_frequency_by_element_cm-1": {"Rb": 92, "Th": 120, "O": 295}, "debye_temperature_of_the_mean_frequency_K": 355, "widest_gap_cm-1": 21, "branch_groups": [{"branches": 15, "range_cm-1": [0, 180], "kinetic_energy_percent": {"Rb": 78, "Th": 18}}, {"branches": 11, "range_cm-1": [194, 474], "kinetic_energy_percent": {"O": 95}}, {"branches": 1, "range_cm-1": [495, 514], "kinetic_energy_percent": {"O": 99}}], "zero_point_energy_meV_per_atom": 34.4, "vibrational_free_energy_meV_per_atom": {"50 K": 33, "100 K": 29, "200 K": 8, "298 K": -23, "600 K": -161, "1000 K": -402}, "vibrational_entropy_J_per_K_mol_atoms": {"50 K": 5.3, "100 K": 13.4, "200 K": 26.0, "298 K": 34.8, "600 K": 51.4, "1000 K": 63.9}, "isochoric_heat_capacity_J_per_K_mol_atoms": {"50 K": 8.5, "100 K": 15.0, "200 K": 20.9, "298 K": 22.9, "600 K": 24.4, "1000 K": 24.7}, "isochoric_specific_heat_at_298_K_J_per_g_K": 0.323, "mean_on_site_force_constant_N_per_m": {"Rb": 50, "Th": 279, "O": 89}, "rms_displacement_along_one_axis_at_298_K_Å": {"Rb": 0.134, "Th": 0.095, "O": 0.121}, "rms_displacement_along_one_axis_at_0_K_Å": {"Rb": 0.05, "Th": 0.031, "O": 0.065}, "rms_displacement_by_axis_at_298_K_Å": {"Rb": {"a": 0.139, "b": 0.131, "c": 0.139}, "Th": {"a": 0.103, "b": 0.076, "c": 0.111}, "O": {"a": 0.128, "b": 0.109, "c": 0.134}}}, "structure": {"cell": {"a": 13.322, "b": 3.793, "c": 9.52, "beta": 120.59}, "sites": [["Rb", "4i", 0.2072, 0, 0.8162], ["Rb", "4i", 0.3834, 0, 0.5996], ["Th", "2a", 0, 0, 0], ["O", "4i", 0.1682, 0, 0.2499], ["O", "4i", 0.4306, 0, 0.0844]], "relaxed_in": "r²SCAN", "starting_structure": "a calculated one from the Alexandria database"}, "ground_state": {"method": "r²SCAN", "program": "dft", "energy_above_hull_meV_per_atom": 15, "magnetic_order": "none"}, "notes_on_the_results": {"notes": ["The optical frequencies at Γ are without the shift of the longitudinal modes, which takes none above the highest.", "The zone's boundary is listed only where a wave doubles the cell. The softest mode there has 46% of its kinetic energy on Th, 43% on Rb and 11% on O, and moves the atoms mostly along a."]}, "run_times": {"this_property": ["r²SCAN single point, 23 runs (9 atoms, 128 k-points): 35 to 84 s each on 4 vCPUs (Intel Xeon), summing to 22 min.", "r²SCAN single point, 63 runs (18 atoms, 64 k-points): 11 to 35 s each on 16 vCPUs (Intel Xeon), summing to 20 min.", "r²SCAN DFPT permittivity and Born charges with their ground state (9 atoms, 81 k-points, further k-points of its own for the field's response): 11 s on 16 vCPUs (Intel Xeon).", "phonopy, phonon spectrum and thermal properties from given force constants (9 atoms): 4 s on 4 vCPUs (AMD EPYC).", "phonopy, phonon density of states from given force constants (9 atoms): 2 s on 4 vCPUs (AMD EPYC).", "phonopy, phonon dispersion from given force constants (9 atoms): 2 s on 4 vCPUs (AMD EPYC).", "Together these used 7.0 vCPU-hours."]}}